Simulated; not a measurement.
{"formula": "Ag2Mo3Te3O16", "space_group": "C2", "property": "Raman spectrum", "method": {"name": "harmonic modes at Γ, from force constants, Born charges and Raman tensors by perturbation theory in r²SCAN, with Placzek's formula for a powder's areas at 532 nm and 300 K, off resonance", "program": "The DFT code, with our own scripts for the modes, their symmetries and their areas", "known_error": "In our tests on 40 insulators, half of 110 measured Raman lines were met within 1.4%, and nine in ten within 7%; none of those crystals had an imaginary mode at Γ."}, "notes": ["Strongest means of largest area. Widths aren't calculated, and a narrow line may stand taller.", "A mode whose frequency is imaginary or zero has no Raman strength.", "Only a few kinds of bond are examined in naming a mode's motion, so it may also stretch others.", "A negative frequency is an imaginary one.", "Stability away from Γ wasn't calculated.", "The values leave out spin–orbit coupling.", "The remaining notes are on the crystal's structure and ground state.", "r²SCAN puts Cu's and Ag's filled d levels too high, so such a compound's gap is typically 0.8 to 1.5 eV too narrow, and can close."], "caution": "Some of these results are doubtful; see the notes after them.", "structure": {"cell": {"a": 10.342, "b": 11.291, "c": 7.426, "beta": 127.8}, "sites": [["Ag", "2a", 0, 0, 0], ["Ag", "2b", 0, 0.4382, 0.5], ["Mo", "2a", 0, 0.5311, 0], ["Mo", "4c", 0.2258, 0.6935, 0.4706], ["Te", "2b", 0, 0.942, 0.5], ["Te", "4c", 0.2256, 0.7764, 1.0007], ["O", "4c", 0.0297, 0.6843, 0.8385], ["O", "4c", 0.0547, 0.4366, 0.8721], ["O", "4c", 0.0649, 0.2036, 0.3521], ["O", "4c", 0.1077, 0.9186, 0.8387], ["O", "4c", 0.161, 0.8304, 0.5577], ["O", "4c", 0.1973, 0.5911, 0.6166], ["O", "4c", 0.2141, 0.5794, 0.2598], ["O", "4c", 0.2323, 0.8232, 0.246]], "relaxed_in": "r²SCAN", "starting_structure": "a measured one from the Crystallography Open Database"}, "values": {"lines_allowed_by_symmetry": 69, "strongest_line_cm-1": null, "strongest_line_percent_of_area": null, "strongest_line_efficiency_1e-9_per_cm_per_sr": null, "total_efficiency_1e-9_per_cm_per_sr": null, "lines": [{"frequency_cm-1": -28, "symmetry": "B", "area_percent_of_strongest": null, "kinetic_energy_and_motion": "Ag 76%"}, {"frequency_cm-1": 48, "symmetry": "B", "area_percent_of_strongest": null, "kinetic_energy_and_motion": "Ag 46%, O 27%, Te 21%"}, {"frequency_cm-1": 51, "symmetry": "A", "area_percent_of_strongest": null, "kinetic_energy_and_motion": "Ag 79%"}, {"frequency_cm-1": 60, "symmetry": "B", "area_percent_of_strongest": null, "kinetic_energy_and_motion": "O 41%, Ag 24%, Mo 24%"}, {"frequency_cm-1": 61, "symmetry": "A", "area_percent_of_strongest": null, "kinetic_energy_and_motion": "Ag 52%, O 19%, Te 16%"}, {"frequency_cm-1": 64, "symmetry": "B", "area_percent_of_strongest": null, "kinetic_energy_and_motion": "Ag 69%, O 15%"}, {"frequency_cm-1": 85, "symmetry": "B", "area_percent_of_strongest": null, "kinetic_energy_and_motion": "Te 39%, Mo 34%, O 20%"}, {"frequency_cm-1": 93, "symmetry": "A", "area_percent_of_strongest": null, "kinetic_energy_and_motion": "O 49%, Ag 28%, Mo 16%"}, {"frequency_cm-1": 94, "symmetry": "B", "area_percent_of_strongest": null, "kinetic_energy_and_motion": "Te 36%, O 31%, Ag 28%"}, {"frequency_cm-1": 108, "symmetry": "A", "area_percent_of_strongest": null, "kinetic_energy_and_motion": "Te 67%, O 20%"}, {"frequency_cm-1": 110, "symmetry": "B", "area_percent_of_strongest": null, "kinetic_energy_and_motion": "Te 37%, Ag 27%, Mo 19%"}, {"frequency_cm-1": 113, "symmetry": "B", "area_percent_of_strongest": null, "kinetic_energy_and_motion": "Ag 48%, O 28%, Mo 18%"}, {"frequency_cm-1": 118, "symmetry": "A", "area_percent_of_strongest": null, "kinetic_energy_and_motion": "Mo 43%, O 36%, Te 20%"}, {"frequency_cm-1": 124, "symmetry": "B", "area_percent_of_strongest": null, "kinetic_energy_and_motion": "O 51%, Te 25%, Mo 23%"}, {"frequency_cm-1": 136, "symmetry": "A", "area_percent_of_strongest": null, "kinetic_energy_and_motion": "O 46%, Mo 28%, Te 22%"}, {"frequency_cm-1": 140, "symmetry": "A", "area_percent_of_strongest": null, "kinetic_energy_and_motion": "Te 50%, O 25%, Mo 23%"}, {"frequency_cm-1": 152, "symmetry": "B", "area_percent_of_strongest": null, "kinetic_energy_and_motion": "O 64%, Mo 19%"}, {"frequency_cm-1": 155, "symmetry": "B", "area_percent_of_strongest": null, "kinetic_energy_and_motion": "O 75%"}, {"frequency_cm-1": 156, "symmetry": "A", "area_percent_of_strongest": null, "kinetic_energy_and_motion": "Te 44%, O 33%, Mo 19%"}, {"frequency_cm-1": 175, "symmetry": "B", "area_percent_of_strongest": null, "kinetic_energy_and_motion": "Mo 36%, Te 32%, O 30%"}, {"frequency_cm-1": 180, "symmetry": "B", "area_percent_of_strongest": null, "kinetic_energy_and_motion": "Te 41%, O 37%"}, {"frequency_cm-1": 188, "symmetry": "A", "area_percent_of_strongest": null, "kinetic_energy_and_motion": "O 73%"}, {"frequency_cm-1": 203, "symmetry": "A", "area_percent_of_strongest": null, "kinetic_energy_and_motion": "O 73%, Mo 18%"}, {"frequency_cm-1": 207, "symmetry": "B", "area_percent_of_strongest": null, "kinetic_energy_and_motion": "O 54%, Te 26%, Mo 19%"}, {"frequency_cm-1": 217, "symmetry": "A", "area_percent_of_strongest": null, "kinetic_energy_and_motion": "O 62%, Te 24%"}, {"frequency_cm-1": 219, "symmetry": "A", "area_percent_of_strongest": null, "kinetic_energy_and_motion": "O 72%"}, {"frequency_cm-1": 222, "symmetry": "B", "area_percent_of_strongest": null, "kinetic_energy_and_motion": "O 66%, Mo 18%"}, {"frequency_cm-1": 231, "symmetry": "A", "area_percent_of_strongest": null, "kinetic_energy_and_motion": "O 82%"}, {"frequency_cm-1": 235, "symmetry": "B", "area_percent_of_strongest": null, "kinetic_energy_and_motion": "O 85%"}, {"frequency_cm-1": 248, "symmetry": "A", "area_percent_of_strongest": null, "kinetic_energy_and_motion": "O 72%, Mo 20%"}, {"frequency_cm-1": 254, "symmetry": "B", "area_percent_of_strongest": null, "kinetic_energy_and_motion": "O 76%"}, {"frequency_cm-1": 267, "symmetry": "B", "area_percent_of_strongest": null, "kinetic_energy_and_motion": "O 56%, Mo 37%"}, {"frequency_cm-1": 278, "symmetry": "B", "area_percent_of_strongest": null, "kinetic_energy_and_motion": "O 84%"}, {"frequency_cm-1": 284, "symmetry": "B", "area_percent_of_strongest": null, "kinetic_energy_and_motion": "O 77%"}, {"frequency_cm-1": 290, "symmetry": "A", "area_percent_of_strongest": null, "kinetic_energy_and_motion": "O 87%"}, {"frequency_cm-1": 298, "symmetry": "B", "area_percent_of_strongest": null, "kinetic_energy_and_motion": "O 82%"}, {"frequency_cm-1": 300, "symmetry": "A", "area_percent_of_strongest": null, "kinetic_energy_and_motion": "O 84%"}, {"frequency_cm-1": 321, "symmetry": "B", "area_percent_of_strongest": null, "kinetic_energy_and_motion": "O 88%"}, {"frequency_cm-1": 322, "symmetry": "A", "area_percent_of_strongest": null, "kinetic_energy_and_motion": "O 92%"}, {"frequency_cm-1": 346, "symmetry": "A", "area_percent_of_strongest": null, "kinetic_energy_and_motion": "O 92%"}, {"frequency_cm-1": 356, "symmetry": "B", "area_percent_of_strongest": null, "kinetic_energy_and_motion": "O 85%"}, {"frequency_cm-1": 357, "symmetry": "A", "area_percent_of_strongest": null, "kinetic_energy_and_motion": "O 74%, Mo 17%"}, {"frequency_cm-1": 362, "symmetry": "A", "area_percent_of_strongest": null, "kinetic_energy_and_motion": "O 83%, Mo 16%"}, {"frequency_cm-1": 371, "symmetry": "B", "area_percent_of_strongest": null, "kinetic_energy_and_motion": "O 86%"}, {"frequency_cm-1": 385, "symmetry": "A", "area_percent_of_strongest": null, "kinetic_energy_and_motion": "O 90%"}, {"frequency_cm-1": 385, "symmetry": "B", "area_percent_of_strongest": null, "kinetic_energy_and_motion": "O 81%"}, {"frequency_cm-1": 408, "symmetry": "A", "area_percent_of_strongest": null, "kinetic_energy_and_motion": "O 88%"}, {"frequency_cm-1": 441, "symmetry": "B", "area_percent_of_strongest": null, "kinetic_energy_and_motion": "O 97%"}, {"frequency_cm-1": 450, "symmetry": "A", "area_percent_of_strongest": null, "kinetic_energy_and_motion": "O 98%"}, {"frequency_cm-1": 480, "symmetry": "A", "area_percent_of_strongest": null, "kinetic_energy_and_motion": "O 91%"}, {"frequency_cm-1": 491, "symmetry": "B", "area_percent_of_strongest": null, "kinetic_energy_and_motion": "O 93%"}, {"frequency_cm-1": 496, "symmetry": "A", "area_percent_of_strongest": null, "kinetic_energy_and_motion": "O 94%"}, {"frequency_cm-1": 501, "symmetry": "B", "area_percent_of_strongest": null, "kinetic_energy_and_motion": "O 78%, Mo 19%"}, {"frequency_cm-1": 562, "symmetry": "B", "area_percent_of_strongest": null, "kinetic_energy_and_motion": "O 94%; stretches Mo–O"}, {"frequency_cm-1": 581, "symmetry": "B", "area_percent_of_strongest": null, "kinetic_energy_and_motion": "O 89%"}, {"frequency_cm-1": 630, "symmetry": "A", "area_percent_of_strongest": null, "kinetic_energy_and_motion": "O 95%"}, {"frequency_cm-1": 656, "symmetry": "A", "area_percent_of_strongest": null, "kinetic_energy_and_motion": "O 93%"}, {"frequency_cm-1": 659, "symmetry": "B", "area_percent_of_strongest": null, "kinetic_energy_and_motion": "O 94%"}, {"frequency_cm-1": 679, "symmetry": "A", "area_percent_of_strongest": null, "kinetic_energy_and_motion": "O 91%; stretches Mo–O"}, {"frequency_cm-1": 702, "symmetry": "B", "area_percent_of_strongest": null, "kinetic_energy_and_motion": "O 92%; stretches Mo–O"}, {"frequency_cm-1": 737, "symmetry": "B", "area_percent_of_strongest": null, "kinetic_energy_and_motion": "O 91%"}, {"frequency_cm-1": 749, "symmetry": "A", "area_percent_of_strongest": null, "kinetic_energy_and_motion": "O 93%"}, {"frequency_cm-1": 775, "symmetry": "A", "area_percent_of_strongest": null, "kinetic_energy_and_motion": "O 94%; stretches Mo–O"}, {"frequency_cm-1": 830, "symmetry": "B", "area_percent_of_strongest": null, "kinetic_energy_and_motion": "O 82%, Mo 17%; stretches Mo–O"}, {"frequency_cm-1": 863, "symmetry": "B", "area_percent_of_strongest": null, "kinetic_energy_and_motion": "O 84%, Mo 15%; stretches Mo–O"}, {"frequency_cm-1": 870, "symmetry": "A", "area_percent_of_strongest": null, "kinetic_energy_and_motion": "O 85%, Mo 15%; stretches Mo–O"}, {"frequency_cm-1": 884, "symmetry": "A", "area_percent_of_strongest": null, "kinetic_energy_and_motion": "O 92%; stretches Mo–O"}, {"frequency_cm-1": 933, "symmetry": "B", "area_percent_of_strongest": null, "kinetic_energy_and_motion": "O 91%; stretches Mo–O"}, {"frequency_cm-1": 935, "symmetry": "A", "area_percent_of_strongest": null, "kinetic_energy_and_motion": "O 91%; stretches Mo–O"}], "optical_modes_by_where_symmetry_allows_them": {"Raman and infrared": "33A + 36B"}, "mean_electronic_permittivity": 4.81}, "ground_state": {"method": "r²SCAN", "program": "dft", "energy_above_hull_meV_per_atom": 8, "magnetic_order": "none"}, "notes_on_the_results": {"notes": ["Its lines under 50 cm⁻¹ aren't counted among the strongest, in the shares or in the efficiencies. They lie close to the laser's own line, and their areas go nearly as the inverse square of an unsure frequency. As calculated, and in percent of the strongest line above 50 cm⁻¹, the area is 1 at 48 cm⁻¹.", "By the unsettled areas, the line of largest area above 50 cm⁻¹, at 935 cm⁻¹ and of symmetry A, has an efficiency of 925 × 10⁻⁹ per cm and steradian, and 13% of the area of all the transverse lines above 50 cm⁻¹. Together, they have 6884 × 10⁻⁹ per cm and steradian.", "The line at 749 cm⁻¹ is 83% as strong as the strongest, so a small error could make them change places.", "No strongest line or area counts as a value, since the structure is unstable as calculated.", "In the vibration at 935 cm⁻¹, with the largest move of an atom taken as 0.1 Å, the first-order changes of length include −0.01 to +0.11 Å for Mo–O (1.71 to 1.97 Å long, and changing most at 1.71), −0.02 to 0.00 Å for Te–O (1.86 to 2.05 Å long, and changing most at 1.91) and −0.04 to 0.00 Å for Ag–O (2.27 to 2.55 Å long, and changing most at 2.39).", "For the three strongest lines above 50 cm⁻¹ by the unsettled areas, the sites with at least 15% of the kinetic energy are: O3 (59%) and O6 (20%) in the A line at 935 cm⁻¹; O8 (55%) and O4 (20%) in the A line at 749 cm⁻¹; O6 (47%) and O3 (23%) in the A line at 870 cm⁻¹. An element's sites are numbered in the structure's order.", "With a least direct gap of only 2.26 eV in r²SCAN, the Raman strengths are rough, and in our test a gap of 1.2 eV gave ZnO the wrong strongest line. They grow fast as a gap narrows, so any error in the gap shows in them, and a laser of 2.33 eV that is near the real gap, or above it, gives other strengths, by resonance.", "An imaginary frequency means that in r²SCAN the crystal would distort along that vibration. Moving the atoms along the vibration at 28i cm⁻¹ would lower the space group to P1.", "Polar modes are given at their transverse frequencies, with only the Raman area that is scattered within about 15 cm⁻¹ of those. Their longitudinal and oblique waves scatter at other frequencies, up to 950 cm⁻¹, and are left out of the lines, the total and the shares."]}, "run_times": {"this_property": ["r²SCAN DFPT Γ-point phonons, permittivity and Born charges with their ground state (24 atoms, 48 k-points, further k-points of its own for the field's response): 2.0 min on 16 vCPUs (AMD EPYC).", "r²SCAN DFPT Γ-point phonons with their ground state (24 atoms, 168 k-points): 5.2 min on 16 vCPUs (AMD EPYC).", "r²SCAN DFPT Raman tensors and χ⁽²⁾ with their ground state (24 atoms, 3×3×3 k-mesh, further k-points of its own for the field's response): 5.8 min on 16 vCPUs (Intel Xeon).", "Together these used 3.5 vCPU-hours."]}}